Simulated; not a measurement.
{"formula": "C13H15NO5", "space_group": "P-1", "property": "relaxed structure and formation energy", "method": {"name": "r²SCAN+rVV10", "program": "dft", "known_error": "On molecular and organic crystals with hydrogen in our tests, none with a Hubbard U, it put 14 formation energies 0.1 eV per atom below their measured enthalpies, and made volumes 5% too small, on average. Its competing phases and elements may have used any of our builds. Put on one zero, their energies agreed within 0.13 meV per atom in nine of ten, but about one magnetic run in fifty ended in another state."}, "notes": ["The hull is built from a list of measured and predicted phases of these elements, in the same method. Most of those were relaxed by a learned potential and then loosely by DFT, which in a few left the potential's cell as it was.", "The formation energy leaves out zero-point energy, which matters with so much hydrogen.", "The cohesive energy is relative to free atoms, and not to free molecules.", "An organic compound can lie far above the hull and still keep, since its bonds change only over high barriers.", "The groups are judged by their atoms' distances, and leave out bonds to metals.", "A label such as C1 counts that element's sites, in the structure's order.", "The formation energy is relative to graphite, H₂ molecules, O₂ molecules and N₂ molecules.", "Our list of phases has no other structure of this formula, so none was compared.", "In a crystal of molecules, the gap in r²SCAN+rVV10 was typically 35 to 45% narrower than by G₀W₀ in our tests."], "structure": {"cell": {"a": 8.363, "b": 8.321, "c": 8.98, "alpha": 107.95, "beta": 103.19, "gamma": 95.63}, "sites": [["C", "2i", 0.0793, 0.2288, 0.4593], ["C", "2i", 0.1552, 0.2343, 0.9172], ["C", "2i", 0.167, 0.1845, 0.2236], ["C", "2i", 0.2147, 0.056, 0.0897], ["C", "2i", 0.2182, 0.0934, 0.9486], ["C", "2i", 0.2208, 0.3808, 0.5507], ["C", "2i", 0.2714, 0.4528, 0.429], ["C", "2i", 0.2658, 0.9091, 0.1108], ["C", "2i", 0.2824, 0.9827, 0.831], ["C", "2i", 0.3284, 0.8014, 0.9935], ["C", "2i", 0.3416, 0.9205, 0.5749], ["C", "2i", 0.3375, 0.8382, 0.8535], ["C", "2i", 0.3803, 0.6191, 0.1492], ["H", "2i", 0.0325, 0.728, 0.5954], ["H", "2i", 0.0605, 0.2397, 0.1753], ["H", "2i", 0.0483, 0.1595, 0.5371], ["H", "2i", 0.1702, 0.5079, 0.3727], ["H", "2i", 0.1807, 0.4779, 0.641], ["H", "2i", 0.2563, 0.7969, 0.5165], ["H", "2i", 0.2509, 0.5928, 0.1529], ["H", "2i", 0.2565, 0.8814, 0.2184], ["H", "2i", 0.3392, 0.9864, 0.4873], ["H", "2i", 0.3262, 0.3387, 0.6157], ["H", "2i", 0.3844, 0.5509, 0.4843], ["H", "2i", 0.3928, 0.7552, 0.7687], ["H", "2i", 0.4358, 0.505, 0.1392], ["H", "2i", 0.4523, 0.7248, 0.2589], ["H", "2i", 0.4676, 0.8999, 0.6219], ["O", "2i", 0.0291, 0.4477, 0.8333], ["O", "2i", 0.1257, 0.1069, 0.3315], ["O", "2i", 0.2853, 0.0304, 0.7009], ["O", "2i", 0.3085, 0.319, 0.3034], ["O", "2i", 0.3878, 0.6607, 1.0077], ["N", "2i", 0.0931, 0.3367, 0.8738]], "relaxed_in": "r²SCAN+rVV10", "before_relaxation": {"source": "a measured one from the Crystallography Open Database", "space_group": "P-1", "cell": {"a": 8.424, "b": 8.677, "c": 9.173, "alpha": 108.97, "beta": 103.82, "gamma": 94.52}, "sites": [["C", "2i", 0.0961, 0.2304, 0.4521], ["C", "2i", 0.1559, 0.2235, 0.9093], ["C", "2i", 0.1722, 0.1826, 0.2138], ["C", "2i", 0.2204, 0.0557, 0.0815], ["C", "2i", 0.2209, 0.0868, 0.9417], ["C", "2i", 0.2312, 0.3812, 0.5358], ["C", "2i", 0.269, 0.4465, 0.4112], ["C", "2i", 0.2721, 0.9141, 0.1027], ["C", "2i", 0.2829, 0.9774, 0.8253], ["C", "2i", 0.3314, 0.8069, 0.9858], ["C", "2i", 0.3339, 0.91, 0.5682], ["C", "2i", 0.3385, 0.8388, 0.8476], ["C", "2i", 0.3811, 0.6274, 0.1349], ["H", "2i", 0.0091, 0.7363, 0.5924], ["H", "2i", 0.0704, 0.2218, 0.167], ["H", "2i", 0.0785, 0.1795, 0.5304], ["H", "2i", 0.172, 0.4893, 0.3637], ["H", "2i", 0.1942, 0.4675, 0.6153], ["H", "2i", 0.2614, 0.8021, 0.526], ["H", "2i", 0.2654, 0.6127, 0.1376], ["H", "2i", 0.267, 0.8907, 0.1959], ["H", "2i", 0.3269, 0.9549, 0.4822], ["H", "2i", 0.3323, 0.3513, 0.5933], ["H", "2i", 0.3644, 0.5386, 0.4628], ["H", "2i", 0.3811, 0.766, 0.7697], ["H", "2i", 0.4245, 0.5246, 0.1284], ["H", "2i", 0.4474, 0.7169, 0.2327], ["H", "2i", 0.4486, 0.8971, 0.6097], ["O", "2i", 0.0272, 0.4236, 0.8197], ["O", "2i", 0.1421, 0.1117, 0.3241], ["O", "2i", 0.2823, 0.0209, 0.6952], ["O", "2i", 0.3074, 0.3161, 0.2868], ["O", "2i", 0.3895, 0.6683, 0.9975], ["N", "2i", 0.0935, 0.3182, 0.8645]]}}, "values": {"formation_energy_eV_per_atom": -0.214, "energy_above_hull_meV_per_atom": 321, "cohesive_energy_eV_per_atom": 4.75, "band_gap_eV": 3.3, "gap_is_direct": false, "least_direct_gap_eV": 3.33, "density_g_per_cm3": 1.55, "volume_Å3_per_atom": 8.37, "magnetic_order": "none", "covalent_groups_of_non_metals_per_formula_unit": {"C13H15NO5": 1}, "dimensions_of_bonding": 0, "is_polar": false, "nearest_neighbours_Å": {"C–H": 1.08, "C–N": 1.16, "O–N": 1.22, "C–O": 1.35, "C–C": 1.38}, "neighbours": {"C1 and C7": "2 H at 1.09 to 1.10 Å (109° apart), 1 O at 1.43 to 1.44 Å and 1 C at 1.52 Å (O–C–C 110°)", "C2": "1 N at 1.16 Å and 1 C at 1.41 Å (N–C–C 172°)", "C3": "1 H at 1.11 Å, 2 O at 1.40 and 1.42 Å and 1 C at 1.50 Å", "C4 and C5": "3 C at 1.39 to 1.50 Å", "C6": "2 H at 1.09 Å (108° apart) and 2 C at 1.52 Å (C–C–C 109°)", "C8 and C12": "1 H at 1.08 Å and 2 C at 1.38 to 1.40 Å (C–C–C 119 to 120°)", "C9 and C10": "1 O at 1.35 Å and 2 C at 1.38 to 1.42 Å", "C11 and C13": "3 H at 1.09 Å and 1 O at 1.42 to 1.43 Å", "H1, H2, H3, H4, H5, H6, H7, H8, H9, H10, H11, H12, H13, H14 and H15": "1 C at 1.08 to 1.11 Å", "O1": "1 N at 1.22 Å", "O2, O3, O4 and O5": "2 C at 1.35 to 1.44 Å (110 to 118° apart)", "N": "1 C at 1.16 Å and 1 O at 1.22 Å (C–N–O 178°)"}, "lowest_mixture_of_other_formulas": [{"formula": "C", "share_of_atoms": 0.368}, {"formula": "H2O", "space_group": "R-3", "share_of_atoms": 0.353, "formation_energy_eV_per_atom": -1.067, "structure_is_from": "the Materials Project"}, {"formula": "NH3·H2O", "space_group": "Pbca", "share_of_atoms": 0.206, "formation_energy_eV_per_atom": -0.675}, {"formula": "CH4", "space_group": "I-43m", "share_of_atoms": 0.073, "formation_energy_eV_per_atom": -0.258, "structure_is_from": "the Materials Project"}], "energy_above_that_mixture_meV_per_atom": 321}, "measured": ["Measured at 169 K: a = 8.424 Å, b = 8.677 Å, c = 9.173 Å, α = 108.97°, β = 103.82° and γ = 94.52° (Hashimoto et al., Organic & biomolecular chemistry, 2012; COD 7152492). The relaxed volume is 6.2% smaller. In the measured cell, the relaxed fractional coordinates put every atom but H within 0.21 Å of its measured place, and every H within 0.33 Å. A measured place of H is often rough, above all where it was found with X-rays, which hardly see H and put it too near the atom that it is bonded to."], "notes_on_the_results": {"notes": ["DFT reaches this structure both by itself and after a learned potential has taken the relaxation's first steps. No distortion of lower symmetry was looked for, except any that an order of spins or orbitals brings, so the crystal may be unstable against one.", "Its volume ends 6% smaller than in the measured structure from which it began. The calculation leaves out thermal and zero-point expansion.", "The strongest bonds, judged by their lengths, form separate C₁₃H₁₅O₅N groups, and the shortest contact between those is H–H at 2.14 Å. Between atoms other than H it is O–O at 3.02 Å.", "No moments survive from a start with parallel spins.", "The band gap is indirect, from the zone-boundary point k = (0.5, −0.5, 0) to the zone-boundary point k = (0, 0.5, −0.5). The least direct gap lies at the zone-boundary point k = (0.5, 0.5, −0.5). Here k is in the reciprocal axes of the conventional cell."]}, "run_times": {"relaxation_and_ground_state": ["The learned potential PET-MAD, first guess at the structure, which DFT may not use (68 atoms): 66 s on 4 vCPUs (AMD EPYC).", "r²SCAN+rVV10 single point, 2 runs (68 atoms, 18 k-points, spin-polarised): 11 to 20 s each on 16 vCPUs.", "r²SCAN+rVV10 relaxation, 3 runs (68 atoms): from 33 s (96 k-points, 2 steps) to 63 s (18 k-points, 16 steps) on 16 vCPUs (Intel Xeon), summing to 2.3 min.", "r²SCAN+rVV10 single point with band energies, 3 runs (68 atoms, 18 k-points): from 33 s (bands at 45 k-points) to 44 s (bands at 66 k-points) on 16 vCPUs (Intel Xeon), summing to 1.9 min.", "Together these used 80 vCPU-minutes."]}}